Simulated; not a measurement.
{"formula": "W7Mo", "space_group": "Im-3m", "property": "thermal expansion", "method": {"name": "the quasi-harmonic approximation to first order (Grüneisen's relation), by finite displacements in r²SCAN", "program": "The DFT code for the forces and stresses, with our own scripts for the phonons and their sums", "known_error": "In our test of r²SCAN on 24 metals, mostly elements, the mean coefficient near 300 K was typically 10% from the measured one, and nine in ten were within 27%."}, "notes": ["The phonons are frozen waves at one special wavevector, in a supercell of 16 atoms, with the crystal pulled and pushed by up to 0.8%.", "The modes and the stiffness are kept as at 0 K, so above 300 K a real crystal's coefficient usually rises further than these do.", "The full quasi-harmonic approximation, which lets the crystal soften as it swells and here, as a simplification, takes each frequency as a straight line in the strain, is no surer than the first order.", "In our test, a finer set of wavevectors typically moved the Grüneisen parameter of a group of modes by under 0.1, but by up to 0.4, and its mean frequency by up to 6%.", "The listed modes are at the volume of 0 K, and their Grüneisen parameters are for pressure from all sides. A single mode's is less sure than a group's, above all at a low frequency.", "Left out are defects, melting and other changes of phase, and any anharmonicity beyond the modes' shift with strain.", "A mean coefficient is over the directions, and at one temperature unless a range is named. The bulk moduli are Reuss's bound. Those at 0 and 300 K are the static lattice's at those temperatures' volumes, so they have only the softening that comes from swelling. The modes are grouped by frequency, and their Grüneisen parameters are weighted by heat capacity. Those, the thermal pressures and any compliances are at the volume of 0 K with zero-point motion, and the mean coefficient is the thermal pressure over three times the modulus there.", "The values leave out spin–orbit coupling."], "structure": {"cell": {"a": 6.336}, "sites": [["W", "6b", 0, 0.5, 0.5], ["W", "8c", 0.25, 0.25, 0.25], ["Mo", "2a", 0, 0, 0]], "relaxed_in": "r²SCAN", "starting_structure": "an ordered model of a disordered alloy, made by putting other elements into a structure from the Materials Project or the Crystallography Open Database and relaxing it with the learned potential PET-OMat"}, "values": {"mean_linear_expansion_at_300_K_1e-6_per_K": 4.3, "mean_linear_expansion_by_temperature_1e-6_per_K": {"100 K": 2.8, "200 K": 4.0, "300 K": 4.3, "400 K": 4.5, "500 K": 4.5, "700 K": 4.6, "1000 K": 4.6, "1300 K": 4.7}, "mean_linear_expansion_from_300_to_1000_K_1e-6_per_K": 4.6, "fully_quasi_harmonic_expansion_at_300_K_1e-6_per_K": 4.4, "mean_gruneisen_parameter_at_300_K": 1.63, "mean_frequency_by_third_of_the_modes_cm-1": {"lowest": 129, "middle": 169, "highest": 212}, "gruneisen_parameter_by_third_of_the_modes": {"lowest": 1.4, "middle": 1.7, "highest": 1.9}, "part_of_mean_expansion_by_third_of_the_modes_1e-6_per_K": {"lowest": 1.3, "middle": 1.5, "highest": 1.6}, "thermal_pressure_at_300_K_MPa_per_K": 4.1, "zero_point_swelling_percent_of_volume": 0.17, "volume_at_300_K_Å3_per_atom": 15.96, "density_at_300_K_g_per_cm3": 17.98, "static_bulk_modulus_GPa": 314, "bulk_modulus_at_0_K_GPa": 312, "bulk_modulus_at_300_K_GPa": 309, "heat_capacity_at_constant_pressure_at_300_K_J_per_K_mol_atoms": 24.1, "specific_heat_at_300_K_J_per_g_K": 0.139, "electrons_part_of_heat_capacity_J_per_K_mol_atoms": 0.4, "calculated_wavevectors": [{"at": "N", "modes_as_cm-1_and_gruneisen_parameter": [[99, 1.5], [104, 1.0], [105, 1.6], [109, 1.0], [149, 1.6], [154, 1.3], [154, 1.2], [156, 2.2], [163, 1.8], [165, 2.2], [166, 1.8], [166, 1.7], [168, 1.7], [170, 1.21], [171, 1.64], [183, 1.46], [191, 1.21], [196, 2.11], [199, 2.05], [199, 2.14], [205, 2.11], [235, 2.02], [235, 1.79], [237, 1.39]]}]}, "ground_state": {"method": "r²SCAN", "program": "dft", "energy_above_hull_meV_per_atom": 8, "magnetic_order": "none"}, "notes_on_the_results": {"notes": ["The wavevectors were chosen by the learned potentials PET-OMAD and PET-MAD, which give 5.2 and 5.9 × 10⁻⁶/K for the mean coefficient, on structures that the potentials relaxed and DFT didn't. In our tests such a set typically missed a denser one's mean coefficient by 1%, and one time in ten by 4%.", "No mode at these wavevectors has a negative Grüneisen parameter.", "In DFT the crystal has no imaginary mode at the wavevectors that were calculated for these numbers, near the volume that zero-point motion gives it. The electrons are smeared by 0.25 eV, which can hide an instability that comes from states near the Fermi level. The crystal is stable throughout the zone in the learned potentials PET-OMAD, PET-MAD and PET-OMat, on structures that the potentials relaxed and DFT didn't.", "A separate calculation of its harmonic spectrum, by frozen waves, found no imaginary mode at its own wavevectors.", "The remaining notes are on the crystal's structure and ground state.", "The crystal lies 8 meV per atom above another structure of this formula, one from Alexandria in space group R-3m."]}, "run_times": {"this_property": ["The learned potential PET-OMAD, relaxation, and quasi-harmonic phonons in supercells (8-atom unit cell): 60 s on 4 vCPUs (AMD EPYC).", "The learned potential PET-MAD, relaxation, and quasi-harmonic phonons in supercells (8-atom unit cell): 97 s on 4 vCPUs (AMD EPYC).", "The learned potential PET-OMat, relaxation, and quasi-harmonic phonons in supercells (8-atom unit cell): 60 s on 4 vCPUs (AMD EPYC).", "r²SCAN single point, 6 runs (8 atoms, 9×9×9 k-mesh): 11 to 13 s each on 4 vCPUs (AMD EPYC), summing to 71 s.", "r²SCAN single point, 8 runs (16 atoms, 108 k-points): 18 to 51 s each on 16 vCPUs, summing to 3.3 min.", "Together these used 71 vCPU-minutes."]}}